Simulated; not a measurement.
{"formula": "Tl4HfS4", "space_group": "P-1", "property": "orbital make-up of the electronic states", "method": {"name": "r²SCAN+rVV10, with Löwdin's projections of the states", "program": "our DFT code", "known_error": "In our tests on 61 crystals, our DFT code and VASP agreed within 0.05 eV on a centre and 1 point on a share nine times in ten, but another choice of orbitals often changes a share by 10 to 60% of itself, and typically moves a centre by 0.1 eV, or by 0.3 for an early metal's d and 0.7 for a metal's p."}, "notes": ["Our DFT code projects the states on free atoms' orbitals, made orthogonal by Löwdin's method, and our own script averages over energy, so counts and shares are approximate.", "A shell's centre is the mean energy of the middle 80% of its filled states, over all its element's atoms, and its marks are the means around their 10% and 90% points. Its count includes its share of the bonds, so a formally empty shell has one too.", "Energies are from the valence-band top, and states are counted down to −17 eV. A shell may have gaps between its marks, so its centre is a mean and needn't be a level. Weight in a distant band can pull a mark far out, and the centre too.", "The shares of the highest filled and the lowest empty state are means over any states that are degenerate with them. Those within 0.3 eV can differ, since a flatter band nearby can outweigh that state.", "The rest of the states lies in shells that aren't named, such as most elements' outer s, or in no orbital, as between the atoms. Most metals' empty p shells aren't projected on, so their neighbours' counts and shares take in part of that weight.", "These states are calculated without spin–orbit coupling, which would split Hf 5d and Tl 6p.", "The remaining notes are on the crystal's structure and ground state.", "The gap in r²SCAN+rVV10 is typically 20 to 30% too narrow, by our tests.", "With spin–orbit coupling a gap in r²SCAN+rVV10 is usually too narrow, so it needn't be nearer the real one than the gap without."], "caution": "The crystal's structure or ground state is in some doubt; see the notes after the results.", "structure": {"cell": {"a": 9.028, "b": 9.024, "c": 15.434, "alpha": 103.79, "beta": 104.84, "gamma": 90.17}, "sites": [["Tl", "2i", 0.0529, 0.5814, 0.8006], ["Tl", "2i", 0.2205, 0.2248, 0.4003], ["Tl", "2i", 0.2247, 0.5869, 0.5977], ["Tl", "2i", 0.2289, 0.9471, 0.7959], ["Tl", "2i", 0.2292, 0.4007, 0.9931], ["Tl", "2i", 0.3789, 0.595, 0.3916], ["Tl", "2i", 0.3912, 0.206, 0.1937], ["Tl", "2i", 0.3947, 0.7797, 0.9995], ["Tl", "2i", 0.4156, 0.9599, 0.5988], ["Tl", "2i", 0.4207, 0.4008, 0.7996], ["Hf", "1a", 0, 0, 0], ["Hf", "2i", 0.0174, 0.1808, 0.5996], ["Hf", "2i", 0.1717, 0.8097, 0.199], ["S", "2i", 0.0592, 0.5523, 0.4031], ["S", "2i", 0.0674, 0.8936, 0.5779], ["S", "2i", 0.0708, 0.7332, 0.021], ["S", "2i", 0.0871, 0.0818, 0.178], ["S", "2i", 0.0973, 0.2342, 0.7765], ["S", "2i", 0.2353, 0.5387, 0.1947], ["S", "2i", 0.2499, 0.887, 0.3771], ["S", "2i", 0.2727, 0.0709, 0.997], ["S", "2i", 0.2886, 0.2495, 0.6034], ["S", "2i", 0.44, 0.881, 0.1971]], "relaxed_in": "r²SCAN+rVV10", "starting_structure": "a measured one from the Crystallography Open Database"}, "values": {"filled_shells": {"Tl 6s": {"electrons_per_atom": 1.8, "centre_eV": -4.18, "lower_mark_eV": -6.3, "upper_mark_eV": -0.7}, "Tl 6p": {"electrons_per_atom": 1.1, "centre_eV": null, "lower_mark_eV": null, "upper_mark_eV": -0.8}, "Hf 5d": {"electrons_per_atom": 2.5, "centre_eV": null, "lower_mark_eV": null, "upper_mark_eV": -1.0}, "S 3p": {"electrons_per_atom": 4.6, "centre_eV": -2.14, "lower_mark_eV": -4.8, "upper_mark_eV": -0.5}}, "shares_within_0.3_eV_of_the_valence_band_top_percent": {"S 3p": 68, "Tl 6s": 19, "Tl 6p": 7, "Hf 5d": 3, "the rest": 2}, "shares_within_0.3_eV_of_the_conduction_band_bottom_percent": {"Tl 6p": 64, "Hf 5d": 10, "S 3p": 9, "Tl 6s": 7, "the rest": 11}, "shares_of_the_highest_filled_state_percent": {"S 3p": 69, "Tl 6s": 20, "Tl 6p": 8, "Hf 5d": 1, "the rest": 2}, "shares_of_the_lowest_empty_state_percent": {"Tl 6p": 64, "S 3p": 9, "Hf 5d": 8, "Tl 6s": 6, "the rest": 13}}, "ground_state": {"method": "r²SCAN+rVV10", "program": "our DFT code", "energy_above_hull_meV_per_atom": 0, "magnetic_order": "none"}, "notes_on_the_results": {"notes": ["Part of Tl 6p lies far down, among the s bands, which pull its lower mark down to −12.3 eV, and can pull its centre too, which comes out at −4.15 eV, so neither is given as a value.", "Part of Hf 5d lies far down, among the s bands, which pull its lower mark down to −11.3 eV, and can pull its centre too, which comes out at −3.52 eV, so neither is given as a value.", "The remaining notes are on the crystal's structure and ground state.", "Learned potentials relaxed some other structures of this formula and put them higher, and DFT didn't calculate them, so one may still be lower.", "The ground state's band edges weren't searched for again with spin–orbit coupling, so its gap with that may be too wide."]}, "run_times": {"this_property": ["Our DFT code, r²SCAN+rVV10 single point with density of states (45 atoms, 3×3×3 k-mesh, 196-point k-mesh for the density of states): 7.8 min on 16 vCPUs (AMD EPYC)."]}}